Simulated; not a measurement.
{"formula": "Hg2Os2O7", "space_group": "Fd-3m", "property": "magnetic moments under pressure", "method": {"name": "r²SCAN, from cells of slightly less and more volume with the shape and atoms relaxed, at 0 K", "program": "dft", "known_error": "In our tests of r²SCAN on three strongly magnetic metals, the net moment's fall with pressure was within 12% of the measured one in two of them, but three times too small in YFe₂, and in 29 crystals whose d ln m/d ln V was 1 or more, another meta-GGA found no magnetic order in half, and typically differed by a factor of two in the rest."}, "notes": ["The values leave out spin–orbit coupling.", "The remaining notes are on the crystal's structure and ground state.", "Without a U, r²SCAN can turn an insulating oxide or halide with moments into a metal.", "The magnetic orders were compared without spin–orbit coupling, which is strong on Os, and can change which is lowest.", "r²SCAN can give a metal moments that are too large, or that the real one lacks, and can choose the wrong order."], "caution": "The crystal's structure or ground state is in some doubt; see the notes after the results.", "structure": {"origin_choice": 2, "cell": {"a": 10.285}, "sites": [["Hg", "16c", 0, 0, 0], ["Os", "16d", 0.5, 0.5, 0.5], ["O", "8a", 0.125, 0.125, 0.125], ["O", "48f", 0.4348, 0.125, 0.125]], "relaxed_in": "r²SCAN", "starting_structure": "a calculated one from the Materials Project"}, "values": {"log_moment_slope_with_log_volume": 0.5, "hydrostatic_bulk_modulus_GPa": 192}, "ground_state": {"method": "r²SCAN", "program": "dft", "energy_above_hull_meV_per_atom": 0, "magnetic_order": "antiferromagnetic"}, "notes_on_the_results": {"notes": ["With 2% less and more volume (steps of 0.02 in ln V), and the shape and atoms relaxed, in the same magnetic order, the pressure changes by +4.00 and −3.66 GPa, which is a bulk modulus of 192 GPa.", "The integral of the spin density's size, which is 0.34 μB per atom, changes by −1.05% when squeezed and by +0.96% when stretched, so d ln m/d ln V is 0.50.", "The remaining notes are on the crystal's structure and ground state.", "In its magnetic order, a distortion shifts atoms by up to 0.06 Å, which is averaged out in the structure that is given."]}, "run_times": {"this_property": ["r²SCAN relaxation in a fixed cell, 5 runs (44 atoms, 245 k-points, spin-polarised): from 91 s (1 step) to 4.0 min (8 steps) on 16 vCPUs (AMD EPYC), summing to 14 min."]}}